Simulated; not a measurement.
{"series": "Permittivity and gap: perovskite ATiO₃ with 1 La for A and 1 K for A in 8 formula units, in the lowest arrangement found, stress-free", "what_changes": "A", "about": "These values are gathered from the members' own records, and the series may have further members that aren't given here. A pair of members is compared in the methods that have both. The methods disagree on it if two put it in opposite orders, each by more than any stated margin, and it's otherwise too close to tell if one is within that margin. Signs are counted likewise. A percentage is null where the mean size is within the margin. Agreement between methods doesn't show that they're right.", "quantities": [{"quantity": "1000 over the mean static permittivity", "methods_and_checks": [{"for": ["Ba"], "about": "DFT in VASP at 0 K, in small ordered cells, from structures that the learned potential PET-MAD proposed. Each functional has its own relaxations. A ferroelectric cell's permittivity is that of one frozen domain. So a dopant or strain that makes it more polar can lower it here, and yet raise it at room temperature, by bringing the Curie point nearer. No such permittivity has a check against measurements. Of the checks against measurements that bear on such cells, r²SCAN+rVV10 passed 2 and missed 3, as the members' records say. It missed the check of changes with doping and alloying. A doped cell is one arrangement in one shape of cell, either of which can decide the sign of a change."}, {"for": ["Ca"], "about": "DFT in VASP at 0 K, in small ordered cells, from structures that the learned potential PET-MAD proposed. Each functional has its own relaxations. A ferroelectric cell's permittivity is that of one frozen domain. So a dopant or strain that makes it more polar can lower it here, and yet raise it at room temperature, by bringing the Curie point nearer. No such permittivity has a check against measurements. Of the checks against measurements that bear on such cells, r²SCAN+rVV10 passed 2 and missed 3, as the members' records say. It missed the check of changes with doping and alloying. A doped cell is one arrangement in one shape of cell, either of which can decide the sign of a change. Undoped CaTiO₃'s permittivity in r²SCAN+rVV10 is about 290 to 590 along its axes, against a measured 170 at room temperature (quoted by Železný and others)."}], "members": [{"member": "Ba", "note": "By formal charges, its ions' shifts give a polarisation in µC/cm² of 21.4 in r²SCAN+rVV10, 21.4 in PBEsol and 15.1 in the LDA. Its own record lists a doubt.", "r²SCAN+rVV10": 13.2, "PBEsol": 11.6, "LDA": 6.2}, {"member": "Ca", "note": "By formal charges, its ions' shifts give a polarisation in µC/cm² of 24.5 in r²SCAN+rVV10, 27.3 in PBEsol and 25.3 in the LDA. Its own record lists a doubt.", "r²SCAN+rVV10": 6.9, "PBEsol": 9.0, "LDA": 8.8}], "agreement": {"margin": 0.3, "all methods": {"on_each_member's_sign": {"agree": 2, "disagree": 0}, "on_each_pair's_order": {"agree": 0, "disagree": 1}}, "PBEsol against r²SCAN+rVV10": {"on_each_member's_sign": {"agree": 2, "disagree": 0}, "on_each_pair's_order": {"agree": 1, "disagree": 0}, "mean_difference": 0.25, "mean_absolute_difference_as_percent_of_the_mean_size": 18.4, "mean_absolute_difference_in_changes_between_members_as_percent_of_their_mean_size": 58.7}, "LDA against r²SCAN+rVV10": {"on_each_member's_sign": {"agree": 2, "disagree": 0}, "on_each_pair's_order": {"agree": 0, "disagree": 1}, "mean_difference": -2.55, "mean_absolute_difference_as_percent_of_the_mean_size": 44.3, "mean_absolute_difference_in_changes_between_members_as_percent_of_their_mean_size": 141.3}}}, {"quantity": "the permittivity between fields of ±1 MV/cm along the most polarisable axis", "methods_and_checks": ["DFT in VASP at 0 K, in small ordered cells, from structures that the learned potential PET-MAD proposed. Each functional has its own relaxations. Of the checks against measurements that bear on such cells, r²SCAN+rVV10 passed none and missed 1, as the members' records say. A doped cell is one arrangement in one shape of cell, either of which can decide the sign of a change."], "members": [{"member": "Ba", "note": "The field switches it in every functional. Its own record lists a doubt.", "r²SCAN+rVV10": 280.0, "PBEsol": 280.0, "LDA": 253.0}, {"member": "Ca", "note": "The field switches it in every functional. Its own record lists a doubt.", "r²SCAN+rVV10": 329.0, "PBEsol": 338.0, "LDA": 318.0}], "agreement": {"margin": 9.5, "all methods": {"on_each_member's_sign": {"agree": 2, "disagree": 0}, "on_each_pair's_order": {"agree": 1, "disagree": 0}}, "PBEsol against r²SCAN+rVV10": {"on_each_member's_sign": {"agree": 2, "disagree": 0}, "on_each_pair's_order": {"agree": 1, "disagree": 0}, "mean_difference": 4.5, "mean_absolute_difference_as_percent_of_the_mean_size": 1.5, "mean_absolute_difference_in_changes_between_members_as_percent_of_their_mean_size": 18.4}, "LDA against r²SCAN+rVV10": {"on_each_member's_sign": {"agree": 2, "disagree": 0}, "on_each_pair's_order": {"agree": 1, "disagree": 0}, "mean_difference": -19.0, "mean_absolute_difference_as_percent_of_the_mean_size": 6.2, "mean_absolute_difference_in_changes_between_members_as_percent_of_their_mean_size": 32.7}}}, {"quantity": "the gap, in eV", "methods_and_checks": ["DFT in VASP at 0 K, in small ordered cells, from structures that the learned potential PET-MAD proposed. Each functional has its own relaxations, but for the hybrids and any G₀W₀, which are on the r²SCAN+rVV10 structures. Of the checks against measurements that bear on such cells, HSE06 passed 1 and missed none, as the members' records say. A doped cell is one arrangement in one shape of cell, either of which can decide the sign of a change."], "members": [{"member": "Ba", "note": "Its own record lists a doubt.", "r²SCAN+rVV10": 2.65, "PBEsol": 2.22, "LDA": 2.06, "HSE06": 3.76, "dielectric-dependent hybrid": 3.73}, {"member": "Ca", "note": "Its own record lists a doubt.", "r²SCAN+rVV10": 3.0, "PBEsol": 2.67, "LDA": 2.62, "HSE06": 4.17, "dielectric-dependent hybrid": 4.14}], "agreement": {"margin": 0.02, "all methods": {"on_each_member's_sign": {"agree": 2, "disagree": 0}, "on_each_pair's_order": {"agree": 1, "disagree": 0}}, "PBEsol against r²SCAN+rVV10": {"on_each_member's_sign": {"agree": 2, "disagree": 0}, "on_each_pair's_order": {"agree": 1, "disagree": 0}, "mean_difference": -0.38, "mean_absolute_difference_as_percent_of_the_mean_size": 13.5, "mean_absolute_difference_in_changes_between_members_as_percent_of_their_mean_size": 28.6}, "LDA against r²SCAN+rVV10": {"on_each_member's_sign": {"agree": 2, "disagree": 0}, "on_each_pair's_order": {"agree": 1, "disagree": 0}, "mean_difference": -0.485, "mean_absolute_difference_as_percent_of_the_mean_size": 17.2, "mean_absolute_difference_in_changes_between_members_as_percent_of_their_mean_size": 60.0}, "HSE06 against r²SCAN+rVV10": {"on_each_member's_sign": {"agree": 2, "disagree": 0}, "on_each_pair's_order": {"agree": 1, "disagree": 0}, "mean_difference": 1.14, "mean_absolute_difference_as_percent_of_the_mean_size": 40.4, "mean_absolute_difference_in_changes_between_members_as_percent_of_their_mean_size": 17.1}, "dielectric-dependent hybrid against r²SCAN+rVV10": {"on_each_member's_sign": {"agree": 2, "disagree": 0}, "on_each_pair's_order": {"agree": 1, "disagree": 0}, "mean_difference": 1.11, "mean_absolute_difference_as_percent_of_the_mean_size": 39.3, "mean_absolute_difference_in_changes_between_members_as_percent_of_their_mean_size": 17.1}}}]}